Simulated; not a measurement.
{"formula": "Ba2AgGe2Si", "space_group": "Fmmm", "property": "optical response and colour of a metal", "method": {"name": "r²SCAN", "program": "dft", "known_error": "In our tests on 21 metals, its reflectance near 633 nm missed the measured one by 4 percentage points in the median, but by 19 to 28 in copper, TiN and AuAl₂, and in an earlier test by 38 in VN."}, "notes": ["The spectrum is that of independent particles, without local fields or spin–orbit coupling. The free electrons' damping isn't calculated, but taken as 0.1 eV. The transitions between bands are smeared by 0.1 eV, and their lifetimes, which would smooth peaks and dips, are left out.", "A reflectance is a flat surface's at normal incidence, and the colour is that of its mirror reflection in daylight. They and ε are means over polarisations. The film is free-standing and has that mean ε, and the sunlight is AM1.5G. The sphere is far smaller than the wavelength, and a value for a range is a mean over photon energy. The dip is the lowest clear local minimum from 390 to 750 nm, and its place is only rough."], "caution": "Some of these results are doubtful; see the notes after them.", "structure": {"cell": {"a": 8.792, "b": 9.928, "c": 15.184}, "sites": [["Ba", "8f", 0.25, 0.25, 0.25], ["Ba", "8h", 0, 0.2483, 0], ["Ag", "8i", 0, 0, 0.3284], ["Ge", "16n", 0.2574, 0, 0.4175], ["Si", "8i", 0, 0, 0.1608]], "relaxed_in": "r²SCAN", "starting_structure": "a guess, made by putting other elements into a known structure and scaling its cell"}, "values": {"unscreened_plasma_energy_of_free_electrons_eV": null, "polarisation_of_plasmon_and_onset": "none, as they are those of the mean ε", "lowest_plasmon_eV": null, "interband_onset_eV": null, "reflectance_percent": {"450 nm": 39, "550 nm": 44, "633 nm": 42, "650 nm": 42}, "permittivity_at_633_nm": {"ε1": 8.2, "ε2": 15}, "dip_in_reflectance": {"wavelength_nm": 420, "reflectance_percent": 38}, "interband_ε2": {"0.5 eV": 11, "0.75 eV": 25, "1 eV": 16, "1.25 eV": 13, "1.5 eV": 13, "2 eV": 15, "3 eV": 12, "5 eV": 7.2}, "colour_CIELAB": {"L*": 72, "a*": -3, "b*": 4, "C*": 5}, "sunlight_absorbed_by_an_opaque_piece_percent": 57, "daylight_through_a_10_nm_film_percent": 30, "width_of_hyperbolic_range_eV": 0.0, "absorption_of_a_small_sphere_in_water_um2_per_um3": {"400 to 700 nm": 13, "700 to 1350 nm": 5.3}, "mean_interband_ε2_from_800_to_2500_nm": 16}, "ground_state": {"method": "r²SCAN", "program": "dft", "energy_above_hull_meV_per_atom": 5, "magnetic_order": "none"}, "notes_on_the_results": {"notes": ["In this method it is a semimetal, whose few free carriers depend on how the Fermi level is smeared. Their plasma energy comes out about 1.0 eV (1.2 along a, 0.8 along b and 0.9 along c), which is too rough to count as a value, and the plasmon gets none either.", "Up to 8 eV, the mean ε₂ of the transitions between bands has local peaks of 25 at 0.8 eV, 15 at 1.8 eV and 14 at 3.2 eV. It is already over 1 at 0.3 eV, the lowest energy that is looked at, so no onset is given.", "At 633 nm, by axis, ε is 7.8 + 20i along a, 9.0 + 4.3i along b and 7.9 + 19i along c. Depending on the polarisation, it reflects 50% along a, 28% along b and 49% along c, a contrast of 22 points.", "Between 0.5 and 5 eV, a small sphere of it in water absorbs with its most prominent peak at 1.34 eV, where its cross-section for each volume is 6.5 μm² per μm³ and ε is 2.3 + 6.2i for the polarisation that absorbs most. By 5 eV that cross-section has risen further, to 71. The sphere's plasmon needs ε₁ near −3.5 and a small ε₂.", "From 3.18 eV to 5.87 eV, ε₁ is negative for one polarisation and positive for another. But to count as hyperbolic it has to be larger in size than ε₂ in both, and no such range is 0.05 eV wide. Within that stretch it comes nearest at 4.60 eV, where ε is −2.6 + 7.2i along a, 3.7 + 7.1i along b and −3.1 + 7.2i along c."]}, "run_times": {"this_property": ["r²SCAN single point with independent-particle optics (12 atoms, 192 k-points, 48-point k-mesh for the optics, 183 bands, k·p interpolation between the k-points): 1.9 min on 4 vCPUs (AMD EPYC)."]}}